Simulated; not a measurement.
{"formula": "Sr2Pd4CuSn3", "space_group": "P-4m2", "property": "plasma frequency and Fermi velocity", "method": {"name": "r²SCAN", "program": "The DFT code and BoltzTraP2 26.3.1", "known_error": "In our tests on 28 metals, its plasma frequencies missed the measured ones by 13% in the median and were mostly too high, most of all in the magnets Fe and FeSn, at 1.7 and 2.6 times the measured."}, "notes": ["BoltzTraP2 interpolated the bands from 228 irreducible k-points. The sums over the Fermi surface are at 300 K, without spin–orbit coupling. The plasma frequency is Drude's, unscreened. All electrons are taken to have one mean free path λ, which isn't calculated. Correlations that make electrons heavier are left out."], "values": {"plasma_frequency_eV": 4.76, "rms_fermi_velocity_1e5_m_per_s": 6.44, "resistivity_times_mean_free_path_1e-16_ohm_m2": 14.3, "lowest_plasma_frequency_eV": 3.55, "highest_plasma_frequency_eV": 5.27, "resistivity_times_mean_free_path_along_best_axis_1e-16_ohm_m2": 11.6, "resistivity_times_mean_free_path_along_worst_axis_1e-16_ohm_m2": 27.1}, "structure": {"cell": {"a": 4.548, "c": 10.738}, "sites": [["Sr", "2g", 0, 0.5, 0.2564], ["Pd", "1a", 0, 0, 0], ["Pd", "1b", 0.5, 0.5, 0], ["Pd", "2g", 0, 0.5, 0.625], ["Cu", "1c", 0.5, 0.5, 0.5], ["Sn", "1d", 0, 0, 0.5], ["Sn", "2g", 0, 0.5, 0.8721]], "relaxed_in": "r²SCAN", "starting_structure": "a calculated one from the Alexandria database"}, "ground_state": {"method": "r²SCAN", "program": "dft", "energy_above_hull_meV_per_atom": 33, "magnetic_order": "none"}, "notes_on_the_results": {"notes": ["The plasma frequency is 5.27 eV in the ab plane and 3.55 along c, with a root mean square of 4.76. On their own k-mesh, these sums have 0.46 states per eV and atom at the Fermi level.", "The resistivity times λ is 11.6 × 10⁻¹⁶ Ω m² in the ab plane and 27.1 along c, with a harmonic mean of 14.3."]}, "run_times": {"this_property": ["r²SCAN single point with band energies (10 atoms, 196 k-points, bands at 40 k-points): 31 s on 4 vCPUs (AMD EPYC).", "r²SCAN single point with band energies, 4 runs (10 atoms, 196 k-points): from 17 s (bands at 105 k-points) to 42 s (bands at 320 k-points) on 16 vCPUs (AMD EPYC), summing to 2.0 min.", "BoltzTraP2, band interpolation and Boltzmann transport, 3 runs (10 atoms): from 6 s (7 bands, 40 irreducible k-points) to 7 s (8 bands, 228 irreducible k-points) on 4 vCPUs (AMD EPYC), summing to 19 s.", "Together these used 35 vCPU-minutes."]}}